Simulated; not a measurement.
{"formula": "LaNiAu", "space_group": "C2/m", "property": "Mössbauer parameters", "of": {"nucleus": "197Au"}, "method": {"name": "r²SCAN", "program": "dft", "known_error": "Those of linear gold(I) were 11 to 38% too small, and those of square-planar gold(III) up to 1.9 mm/s off, most of all where the measured one is near zero."}, "notes": ["Spin–orbit coupling is left out, which can move the gradients at and beside Au. In our tests it moved some heavy elements' by next to nothing, and Bi's in Bi₂Se₃ by over half.", "Where the asymmetry is near 1, the signs and Vzz's axis say little.", "The line was fitted to shifts from −1.47 to +2.45 mm/s, so one outside that range may be further off."], "structure": {"cell": {"a": 16.442, "b": 4.13, "c": 3.997, "beta": 101.48}, "sites": [["La", "4i", 0.1109, 0, 0.3478], ["Ni", "4i", 0.4643, 0, 0.2202], ["Au", "4i", 0.3062, 0, 0.08]], "relaxed_in": "r²SCAN", "starting_structure": "a calculated one from the Alexandria database"}, "values": {"sites": {"Au": {"isomer_shift_mm_per_s": null, "quadrupole_splitting_mm_per_s": 3.69, "Vzz_1e21_V_per_m2": 30.7, "asymmetry": 0.93, "Vzz_axis": "at 86° to its shortest bond (to Ni)"}}}, "ground_state": {"method": "r²SCAN", "program": "dft", "energy_above_hull_meV_per_atom": 63, "magnetic_order": "none"}, "notes_on_the_results": {"notes": ["The parameters are for atoms at rest. Velocities are for the γ ray of 77.3 keV. The splitting has the sign of eQVzz, for the ground level's tabulated quadrupole moment Q of +547 mb (Stone, IAEA, INDC(NDS)-0833, 2021).", "At Au the isomer shift comes out as +6.19 mm/s.", "By Löwdin's projections in the DFT code, Au's d orbitals hold 9.64 electrons, and dxy + dx²−y² − (dxz + dyz)/2 − dz² is −0.01, with z along the axis of Vzz. These counts move charge from anions to cations, so they compare only between sites with like neighbours, and to about 0.03 electron. A positive imbalance makes Vzz more positive, but uneven p orbitals, which aren't counted, often outweigh it.", "The isomer shift is against a source in Pt, from the density at the nucleus by a straight line that is fitted to the measured shifts of 12 sites. It misses those by nearly a fifth of their range, so the shift isn't given as a value."]}, "run_times": {"this_property": ["r²SCAN single point with electric field gradients (6 atoms, 3,087 k-points): 44 s on 16 vCPUs (Intel Xeon).", "r²SCAN single point with electric field gradients on a coarser k-mesh as a check (6 atoms, 1,536 k-points): 69 s on 4 vCPUs (Intel Xeon).", "r²SCAN single point (6 atoms, 675 k-points): 40 s on 4 vCPUs (AMD EPYC).", "Together these used 19 vCPU-minutes."]}}